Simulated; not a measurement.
{"formula": "C12H13IN2O4", "space_group": "P2_1", "property": "effective masses", "method": {"name": "r²SCAN+rVV10 without spin–orbit coupling or phonons, as the bare bands' conductivity masses, averaged over each edge's carriers at 300 K", "program": "The DFT code and BoltzTraP2 26.3.1"}, "notes": ["A carrier's mass is the harmonic mean over directions.", "The distance to the next band is the least at one k-point, among the states within 0.1 eV of the edge.", "Values are capped at 50 mₑ. A heavier mass is only rough, and the interpolation's noise can make it far too light.", "Coordinates of k are in the reciprocal axes of the conventional cell.", "The remaining notes are on the crystal's structure and ground state.", "In a crystal of molecules, the gap in r²SCAN+rVV10 was typically 35 to 45% narrower than by G₀W₀ in our tests."], "values": {"electron_mass_mₑ": 3.8, "electron_masses_by_direction_mₑ": {"along a": 1.3, "along b": "over 50", "normal to the ab plane": "over 50"}, "electron_density_of_states_mass_mₑ": 7.2, "effective_density_of_conduction_states_at_300_K_per_cm3": 4.8e+20, "conduction_bottom_at": "Γ", "distance_to_the_next_conduction_band_eV": 0.0, "hole_mass_mₑ": 3.2, "hole_masses_by_direction_mₑ": {"along a": 1.1, "normal to the ab plane": 20, "along b": "over 50"}, "hole_density_of_states_mass_mₑ": 5.8, "effective_density_of_valence_states_at_300_K_per_cm3": 3.5e+20, "valence_top_at": "zone-boundary point k = (0.5, 0, 0)", "distance_to_the_next_valence_band_eV": 0.0}, "structure": {"cell": {"a": 4.416, "b": 17.842, "c": 8.278, "beta": 93.54}, "sites": [["C", "2a", 0.0294, 0, 0.0726], ["C", "2a", 0.0706, 0.3759, 0.472], ["C", "2a", 0.084, 0.0697, 0.1489], ["C", "2a", 0.0651, 0.6338, 0.9113], ["C", "2a", 0.1004, 0.2755, 0.6552], ["C", "2a", 0.1166, 0.7369, 0.4348], ["C", "2a", 0.1757, 0.4962, 0.0626], ["C", "2a", 0.1477, 0.8405, 0.6237], ["C", "2a", 0.2029, 0.9322, 0.1275], ["C", "2a", 0.2512, 0.7685, 0.579], ["C", "2a", 0.2685, 0.6292, 0.0449], ["C", "2a", 0.3223, 0.5601, 0.1199], ["H", "2a", 0.0181, 0.6872, 0.8534], ["H", "2a", 0.158, 0.4308, 0.444], ["H", "2a", 0.1718, 0.3243, 0.0066], ["H", "2a", 0.2114, 0.4425, 0.1219], ["H", "2a", 0.2063, 0.2544, 0.7676], ["H", "2a", 0.1845, 0.6818, 0.3961], ["H", "2a", 0.2391, 0.8672, 0.7338], ["H", "2a", 0.3589, 0.3734, 0.6767], ["H", "2a", 0.3698, 0.0239, 0.2924], ["H", "2a", 0.3845, 0.6795, 0.0887], ["H", "2a", 0.5235, 0.3223, -0.0101], ["H", "2a", 0.4537, 0.2554, 0.2223], ["H", "2a", 0.4776, 0.1793, 0.355], ["O", "2a", 0.1636, 0.8718, 0.051], ["O", "2a", 0.2818, 0.0761, 0.2782], ["O", "2a", 0.3523, 0.293, 0.0274], ["O", "2a", 0.3912, 0.9396, 0.2497], ["N", "2a", 0.192, 0.3439, 0.6088], ["N", "2a", 0.4669, 0.733, 0.6687], ["I", "2a", 0.4028, 0.0557, 0.6638]], "relaxed_in": "r²SCAN+rVV10", "starting_structure": "a measured one from the Crystallography Open Database"}, "ground_state": {"method": "r²SCAN+rVV10", "program": "dft", "energy_above_hull_meV_per_atom": 196, "magnetic_order": "none"}, "notes_on_the_results": {"notes": ["Electrons, whose edge lies at Γ: 1.31 mₑ along a, 77 along b and 82 normal to the ab plane, with a harmonic mean of 3.81. Their density-of-states mass, with all bands and valleys, is 7.18 mₑ. Two bands meet at the edge, to within 5 meV.", "Holes, whose edge lies at the zone-boundary point k = (0.5, 0, 0): 1.12 mₑ along a, 20.1 normal to the ab plane and 400 along b, with a harmonic mean of 3.18. Their density-of-states mass, with all bands and valleys, is 5.77 mₑ. Two bands meet at the edge, to within 5 meV."], "on_the_method": {"known_error": "We have no test on crystals of molecules or on bands as narrow as its electrons' and holes', whose masses depend strongly on the functional, and whose real carriers often hop as small polarons."}}, "run_times": {"this_property": ["r²SCAN+rVV10 single point with band energies, 6 runs (64 atoms, 18 k-points): from 10 s (bands at 1 k-point) to 2.6 min (bands at 320 k-points) on 16 vCPUs, summing to 9.9 min.", "BoltzTraP2, band interpolation and Boltzmann transport (64 atoms, 6 bands, 454 irreducible k-points): 4 s on 4 vCPUs (Intel Xeon).", "Together these used 2.6 vCPU-hours."]}}